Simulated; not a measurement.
{"material": "amorphous SiO₂/largely crystalline HfO₂ with an oxide layer of 50% B and 50% Lu", "family": "dipole layers between amorphous silica and largely crystalline hafnia", "design": {"dopant": "B", "codopant": "Lu", "share": 50}, "added_cations_1e14_per_cm2": {"B": 3.63, "Lu": 3.63}, "method": "Learned potentials made this structure. NEP89 quenched the two films, and PET-MAD relaxed them, and then, with every mass set to 25 u, melted the middle of the stack at 5000 K, held it at 3200 K for 4.5 ps, cooled it to 1400 K in 9 ps and then to 100 K, and relaxed it. r²SCAN at 500 eV (PAW, Γ point, dipole correction) then relaxed it for up to 12 steps, towards 0.12 eV/Å. Atoms tagged 0 stayed where the potentials put them, and those tagged 2 moved as one body. The undoped stacks' and crystalline oxides' values were calculated beforehand in the DFT code, with the same PAW files. A threshold shift is the vacuum step of a blank, which is the same stack with a layer of HfO₂, less this stack's.", "check_against_measurements": "This method missed its check: for six elements, differences between mean shifts were 0.32 V off, where 0.25 was allowed and predicting no change gives 0.44. That supports a large change's direction, and not its size. The other quantities are unchecked. No measured shift was compared for B. No measured shift was compared for Lu.", "limits": "There is no silicon channel, gate metal or fixed charge, and the layer was put at the interface by hand. The potentials have no explicit long-range electrostatics. PET-MAD's energies favour large dipoles more than r²SCAN's do, so it probably exaggerates differences between layers. The slab's free faces can set its gap. The melt's height is fixed by an assumed volume for each oxide, which the added thickness mostly repeats.", "note": "This is one small glass. Its step scatters from glass to glass by 0.6 to 1.2 V, depending on the layer, so only the mean of many is a prediction. A state's shares are as the DFT code divides it among the atoms, and another division would give other shares.", "zero_of_the_shifts": "The blank only adds HfO₂ to HfO₂, which should shift nothing, yet its vacuum step lies 0.26 ± 0.05 V from that of the stack with no layer, for an unknown cause. So the zero of these shifts is unsure by about that much, and those from the blank were mostly more negative than the measured ones. This layer's mean shift is negative from the blank and positive from the stack with no layer, so the calculation doesn't show which way it moves a threshold.", "threshold_shift_of_all_cells_V": {"mean": -0.141, "standard_error": 0.079, "cells": 125, "mean_from_the_stack_with_no_layer": 0.133}, "r2SCAN": {"vacuum_step_hafnia_less_silica_eV": -1.494, "slab_gap_eV": 4.308, "highest_filled_state_shares": {"Si": 0.04, "O": 0.92, "Hf": 0.0, "B": 0.0, "Lu": 0.05}, "lowest_empty_state_shares": {"Si": 0.0, "O": 0.4, "Hf": 0.6, "B": 0.0, "Lu": 0.0}, "threshold_shift_V": -0.527, "largest_force_left_eV_per_angstrom": 0.091, "dopants": {"B": {"effective_coordination_number": 2.97, "oxygen_bond_angstrom": 1.37, "share_of_its_oxygens_on_Si": 0.17, "share_of_its_oxygens_on_Hf": 0.67}, "Lu": {"effective_coordination_number": 5.24, "oxygen_bond_angstrom": 2.207, "share_of_its_oxygens_on_Si": 0.53, "share_of_its_oxygens_on_Hf": 0.63}}, "Si_O_Si_bridges": 42, "oxygens_on_one_Si": 12, "O_O_bonds": 0}, "structure_from_the_learned_potentials": {"cell_angstrom": [10.5, 10.5, 29.0], "elements": "Si O O Si O O Si O O O O O O O O O O O Si Si O Si O O O O Si Si O O Si O O Si Si O Si O Si Si O O O O Si Si O O O O O O O Si Si O O O Si Si Si O O Si O O O Si O O O Si O Hf Hf O Hf O O O Hf O O Hf O O O O O O Hf Hf Hf O O O O Hf O Hf Hf O O Hf Hf O O Hf O Hf Hf O Hf O Hf O Hf O O O O O Hf O O Hf O O O Hf O O O O O O O O O O O Hf O Hf O B O O O B B O O O O O O Lu Lu Lu O O B Lu", "tags": "11011001011100100110111101100100010001010000011110010010001101101000101011122212211221222112121122221112122112222112111122112212112121122122111211111111111111111111", "positions_angstrom": [[7.765, 3.484, 15.068], [3.31, 6.653, 9.978], [6.627, 9.704, 5.537], [5.734, 1.265, 15.978], [8.724, 6.586, 11.746], [6.718, 4.893, 7.731], [4.509, 2.993, 8.444], [5.878, 2.947, 9.324], [7.6, 8.615, 7.829], [1.339, 2.784, 13.4], [7.556, 8.808, 13.076], [10.442, 0.744, 13.323], [5.556, 5.339, 5.394], [1.045, 4.351, 6.055], [2.363, 0.779, 12.04], [8.348, 3.036, 8.394], [1.243, 9.675, 5.668], [7.608, 4.705, 10.281], [2.241, 7.15, 11.136], [0.204, 8.68, 6.445], [8.787, 2.356, 14.574], [0.929, 1.582, 12.33], [6.639, 10.471, 15.497], [2.714, 8.575, 11.805], [4.457, 6.346, 7.514], [0.355, 2.021, 17.698], [6.1, 5.531, 13.736], [7.862, 9.688, 6.614], [9.864, 2.401, 6.358], [2.1, 6.124, 12.349], [4.021, 10.445, 8.554], [7.293, 3.114, 5.946], [2.915, 6.08, 5.421], [0.754, 3.4, 10.047], [3.371, 5.82, 8.576], [4.822, 3.277, 6.865], [7.117, 3.914, 8.975], [1.236, 10.049, 10.184], [1.555, 5.878, 6.31], [7.417, 7.603, 12.005], [3.652, 4.265, 8.994], [3.831, 10.454, 5.433], [1.917, 5.953, 7.892], [3.85, 1.557, 8.643], [6.113, 4.17, 6.392], [2.601, 10.004, 11.061], [6.972, 8.073, 10.484], [0.85, 7.5, 10.328], [0.194, 2.112, 10.957], [1.891, 1.73, 6.286], [5.171, 9.845, 7.572], [2.126, 3.684, 10.828], [8.015, 0.734, 7.103], [0.844, 2.901, 6.791], [8.942, 5.655, 10.402], [9.223, 9.119, 5.936], [2.683, 10.059, 7.718], [0.941, 3.118, 8.404], [0.288, 8.869, 9.647], [8.098, 8.159, 9.305], [2.395, 0.167, 6.232], [4.781, 4.583, 13.64], [9.225, 9.137, 9.997], [8.362, 2.306, 6.924], [3.928, 10.002, 10.099], [4.749, 7.971, 5.515], [0.517, 7.113, 6.053], [4.431, 6.442, 5.899], [8.83, 6.701, 9.141], [0.293, 8.938, 8.052], [10.226, 4.678, 10.283], [5.069, 9.499, 5.973], [1.778, 7.766, 14.934], [6.155, 2.007, 19.376], [9.376, 0.603, 18.132], [3.705, 9.051, 21.787], [4.822, 7.302, 22.075], [6.188, 0.3, 23.548], [6.242, 6.595, 12.555], [3.704, 5.556, 21.787], [4.82, 0.301, 22.073], [3.136, 6.0, 15.286], [7.986, 1.76, 18.853], [7.486, 9.045, 23.176], [3.705, 2.054, 21.785], [4.935, 7.34, 19.898], [8.956, 5.548, 21.787], [6.232, 2.046, 21.589], [8.63, 0.295, 23.598], [7.97, 7.975, 16.144], [3.482, 7.263, 18.3], [2.237, 9.05, 23.18], [0.886, 5.37, 19.502], [3.381, 3.803, 23.599], [4.141, 8.211, 14.898], [8.008, 9.462, 18.576], [8.63, 3.794, 23.597], [4.82, 3.804, 22.073], [8.635, 7.297, 23.604], [7.482, 2.045, 23.174], [1.405, 9.3, 19.492], [9.743, 0.475, 16.036], [5.517, 1.605, 17.524], [2.235, 2.052, 23.175], [5.977, 8.363, 15.683], [0.939, 3.802, 23.549], [8.957, 9.045, 21.786], [9.09, 7.621, 18.314], [8.377, 4.218, 16.377], [10.074, 7.297, 22.079], [10.07, 3.797, 22.074], [0.986, 9.04, 21.596], [7.485, 5.546, 23.176], [10.332, 0.358, 19.925], [6.274, 8.929, 19.4], [3.386, 7.304, 23.606], [1.308, 2.221, 19.497], [10.488, 9.242, 17.955], [2.272, 3.934, 19.38], [5.406, 0.208, 19.902], [6.233, 9.043, 21.592], [6.193, 7.297, 23.549], [0.296, 2.222, 15.263], [7.376, 4.415, 18.477], [6.189, 3.8, 23.547], [2.234, 5.552, 23.179], [2.289, 7.386, 19.821], [0.982, 2.045, 21.591], [5.218, 3.731, 19.956], [1.114, 5.941, 15.918], [6.233, 5.547, 21.591], [10.108, 7.227, 16.382], [0.983, 5.546, 21.593], [10.318, 3.744, 20.016], [6.302, 2.753, 15.424], [3.381, 0.303, 23.598], [8.954, 2.044, 21.783], [7.382, 7.087, 19.234], [0.943, 7.296, 23.554], [0.939, 0.302, 23.549], [10.225, 7.314, 19.889], [6.022, 5.515, 19.418], [1.855, 5.993, 17.703], [10.071, 0.296, 22.074], [5.975, 6.294, 15.207], [3.09, 7.378, 14.944], [3.172, 2.984, 15.797], [4.728, 5.621, 17.843], [2.494, 8.85, 17.628], [9.223, 7.972, 15.602], [8.456, 4.665, 17.682], [9.767, 8.761, 14.687], [0.483, 4.192, 15.479], [2.382, 0.495, 19.503], [5.363, 8.465, 17.545], [7.42, 4.571, 13.923], [4.285, 0.927, 15.328], [1.072, 9.504, 16.039], [2.79, 4.242, 12.651], [8.614, 10.445, 14.122], [9.508, 5.465, 18.094], [1.942, 0.951, 15.531], [3.142, 1.654, 15.57], [4.593, 4.529, 15.976]]}, "structure_after_r2SCAN": {"cell_angstrom": [10.5, 10.5, 29.0], "elements": "Si O O Si O O Si O O O O O O O O O O O Si Si O Si O O O O Si Si O O Si O O Si Si O Si O Si Si O O O O Si Si O O O O O O O Si Si O O O Si Si Si O O Si O O O Si O O O Si O Hf Hf O Hf O O O Hf O O Hf O O O O O O Hf Hf Hf O O O O Hf O Hf Hf O O Hf Hf O O Hf O Hf Hf O Hf O Hf O Hf O O O O O Hf O O Hf O O O Hf O O O O O O O O O O O Hf O Hf O B O O O B B O O O O O O Lu Lu Lu O O B Lu", "tags": "11011001011100100110111101100100010001010000011110010010001101101000101011122212211221222112121122221112122112222112111122112212112121122122111211111111111111111111", "positions_angstrom": [[7.718, 3.179, 14.553], [3.329, 6.685, 9.943], [6.627, 9.704, 5.537], [5.607, 1.032, 15.46], [8.664, 6.56, 11.714], [6.718, 4.893, 7.731], [4.509, 2.993, 8.444], [5.877, 2.95, 9.324], [7.6, 8.615, 7.829], [1.033, 2.574, 13.146], [7.128, 8.444, 13.106], [10.366, 0.343, 12.878], [5.556, 5.339, 5.394], [1.045, 4.351, 6.055], [2.358, 0.734, 11.944], [8.348, 3.036, 8.394], [1.243, 9.675, 5.668], [7.619, 4.684, 10.279], [2.233, 7.068, 11.102], [0.204, 8.68, 6.445], [8.73, 2.033, 14.102], [0.806, 1.37, 12.059], [6.57, 10.262, 15.127], [2.7, 8.494, 11.79], [4.457, 6.346, 7.514], [0.226, 1.705, 17.16], [6.076, 5.184, 13.286], [7.862, 9.688, 6.614], [9.864, 2.401, 6.358], [2.115, 5.959, 12.235], [4.021, 10.445, 8.554], [7.293, 3.114, 5.946], [2.915, 6.08, 5.421], [0.714, 3.337, 10.01], [3.371, 5.82, 8.576], [4.822, 3.277, 6.865], [7.117, 3.914, 8.975], [1.254, 9.971, 10.164], [1.555, 5.878, 6.31], [7.233, 7.392, 11.858], [3.652, 4.265, 8.994], [3.831, 10.454, 5.433], [1.917, 5.953, 7.892], [3.85, 1.557, 8.643], [6.113, 4.17, 6.392], [2.622, 9.918, 11.034], [6.928, 8.06, 10.401], [0.826, 7.428, 10.315], [0.095, 1.977, 10.717], [1.891, 1.73, 6.286], [5.171, 9.845, 7.572], [2.087, 3.524, 10.792], [8.015, 0.734, 7.103], [0.844, 2.901, 6.791], [8.956, 5.62, 10.381], [9.223, 9.119, 5.936], [2.683, 10.059, 7.718], [0.941, 3.118, 8.404], [0.286, 8.806, 9.642], [8.107, 8.128, 9.277], [2.395, 0.167, 6.232], [4.797, 4.22, 13.221], [9.225, 9.086, 10.005], [8.362, 2.306, 6.924], [3.948, 9.949, 10.081], [4.749, 7.971, 5.515], [0.517, 7.113, 6.053], [4.431, 6.442, 5.899], [8.834, 6.667, 9.121], [0.293, 8.938, 8.052], [10.231, 4.644, 10.297], [5.069, 9.499, 5.973], [1.765, 7.474, 14.492], [5.995, 1.711, 18.79], [9.235, 0.226, 17.612], [3.621, 8.733, 21.212], [4.739, 6.985, 21.501], [6.104, -0.018, 22.973], [6.088, 6.27, 12.115], [3.62, 5.238, 21.213], [4.736, -0.016, 21.498], [3.068, 5.614, 14.756], [7.779, 1.39, 18.153], [7.402, 8.727, 22.602], [3.621, 1.736, 21.211], [4.867, 7.036, 19.34], [8.872, 5.231, 21.213], [6.148, 1.728, 21.015], [8.546, -0.022, 23.024], [7.916, 7.77, 15.705], [3.433, 7.019, 17.728], [2.154, 8.732, 22.606], [0.785, 5.031, 18.938], [3.297, 3.485, 23.025], [4.131, 7.793, 14.333], [7.969, 9.116, 18.113], [8.546, 3.476, 23.023], [4.736, 3.486, 21.499], [8.551, 6.979, 23.03], [7.399, 1.727, 22.599], [1.316, 8.968, 18.915], [9.634, 0.138, 15.566], [5.21, 1.535, 16.942], [2.151, 1.734, 22.601], [5.964, 8.077, 15.053], [0.855, 3.484, 22.975], [8.873, 8.727, 21.212], [9.004, 7.28, 17.752], [8.327, 3.88, 15.872], [9.99, 6.979, 21.504], [9.986, 3.479, 21.5], [0.902, 8.722, 21.022], [7.401, 5.228, 22.602], [10.229, 0.048, 19.362], [6.185, 8.609, 18.81], [3.303, 6.986, 23.032], [1.217, 1.884, 18.939], [10.41, 8.884, 17.362], [2.165, 3.595, 18.754], [5.313, -0.104, 19.297], [6.15, 8.725, 21.018], [6.109, 6.979, 22.975], [0.178, 1.957, 14.983], [7.271, 4.07, 17.943], [6.105, 3.482, 22.973], [2.151, 5.234, 22.605], [2.276, 7.152, 19.275], [0.898, 1.728, 21.017], [5.099, 3.432, 19.4], [1.055, 5.665, 15.428], [6.149, 5.229, 21.017], [9.946, 6.801, 15.794], [0.899, 5.228, 21.019], [10.225, 3.408, 19.445], [6.249, 2.481, 14.894], [3.297, -0.015, 23.023], [8.87, 1.726, 21.209], [7.296, 6.757, 18.656], [0.86, 6.978, 22.98], [0.855, -0.016, 22.974], [10.179, 7.005, 19.323], [5.933, 5.21, 18.867], [1.768, 5.764, 17.201], [9.987, -0.022, 21.5], [5.987, 5.933, 14.759], [3.049, 7.006, 14.398], [3.115, 2.751, 14.928], [4.629, 5.338, 17.318], [2.43, 8.602, 17.068], [9.136, 7.669, 15.086], [8.371, 4.324, 17.178], [9.69, 8.461, 14.174], [0.431, 3.892, 15.237], [2.283, 0.174, 18.956], [5.303, 8.19, 16.972], [7.43, 4.266, 13.396], [4.221, 0.66, 14.696], [1.032, 9.231, 15.473], [2.689, 3.992, 12.673], [8.533, 10.21, 13.75], [9.409, 5.125, 17.614], [1.879, 0.706, 15.043], [3.069, 1.392, 14.884], [4.593, 4.184, 15.518]]}, "run_times": ["melt and quench of 2 cells with the learned potential PET-MAD, 64 runs (164 atoms): 3,859 to 5,714 s each on 4 vCPUs (AMD EPYC, Intel Xeon).", "r²SCAN relaxation, 127 runs (164 atoms): 118 to 786 s each on 16 vCPUs (AMD EPYC, Intel Xeon).", "HSE06 single point, 4 runs (164 atoms): 453 to 815 s each on 16 vCPUs (AMD EPYC, Intel Xeon)."]}